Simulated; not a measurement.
{"formula": "PrSb5O12", "space_group": "R-3m", "property": "Bader charges", "method": {"name": "r²SCAN, with Bader's analysis of the density", "program": "our DFT code", "known_error": "In our tests on ten compounds of lanthanides with 4f in the core, our DFT code's charge on the lanthanide was 0.03 to 0.08 e higher than VASP's, and no other element's differed by more."}, "notes": ["Sites are numbered by element in the order of the structure's list, and are given only where an element's atoms differ by 0.05 e or more.", "A Bader charge is not an oxidation state: in a salt it's usually smaller, and in an alloy it also counts how the atoms share the space.", "Our own script averages the atoms' charges, and gives any maximum of the density on a bond between two like atoms of a non-metal or metalloid to those atoms.", "The values leave out spin–orbit coupling.", "The remaining notes are on the crystal's structure and ground state.", "Pr is calculated as trivalent, with its 4f electrons held in the core, so their moment and levels are left out. Its PAW file is pslibrary's, regenerated with an added f projector that was set by agreement with VASP.", "Pr's filled 4f level can really lie above the anions' bands, and narrow the gap greatly.", "The gap in r²SCAN is usually too narrow, unless a real 4f level lies inside it.", "The ground state's values with spin–orbit coupling are our DFT code's without it, plus the changes that VASP finds in r²SCAN, since our DFT code can't add it with our PAW files that hold 4f electrons in the core."], "structure": {"cell": {"a": 7.298, "c": 16.41}, "sites": [["Pr", "3a", 0, 0, 0], ["Sb", "6c", 0, 0, 0.3491], ["Sb", "9d", 0.5, 0, 0.5], ["O", "18h", 0.1245, 0.8755, 0.1331], ["O", "18h", 0.1319, 0.8681, 0.7158]], "relaxed_in": "r²SCAN", "starting_structure": "a guess, made by putting other elements into another crystal's structure, and relaxing or resizing it with learned potentials"}, "values": {"mean_charges_e": {"Pr": 2.32, "Sb": 2.68, "O": -1.31}, "charges_of_unlike_sites_e": {"Sb1": 2.04, "Sb2": 3.11}, "mean_basin_volumes_Å3": {"Pr": 16.2, "Sb": 14.1, "O": 13.8}}, "ground_state": {"method": "r²SCAN", "program": "our DFT code", "energy_above_hull_meV_per_atom": 0, "magnetic_order_without_4f_moments": "none"}, "run_times": {"this_property": ["Our DFT code, r²SCAN single point with Bader charges (18 atoms, 175 k-points): 26 s on 4 vCPUs (Intel Xeon)."]}}